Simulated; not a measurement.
{"formula": "BaSn4Bi", "space_group": "Immm", "property": "orbital make-up of the electronic states", "method": {"name": "r²SCAN, with Löwdin's projections of the states", "program": "our DFT code", "known_error": "In our tests on 61 crystals, our DFT code and VASP agreed within 0.05 eV on a centre and 1 point on a share nine times in ten, but another choice of orbitals often changes a share by 10 to 60% of itself, and typically moves a centre by 0.1 eV, or by 0.3 for an early metal's d and 0.7 for a metal's p."}, "notes": ["Our DFT code projects the states on free atoms' orbitals, made orthogonal by Löwdin's method, and our own script averages over energy, so counts and shares are approximate.", "A shell's centre is the mean energy of the middle 80% of its filled states, over all its element's atoms, and its marks are the means around their 10% and 90% points. Its count includes its share of the bonds, so a formally empty shell has one too.", "Energies are from the Fermi level, and states are counted down to −17 eV. A shell may have gaps between its marks, so its centre is a mean and needn't be a level. Weight in a distant band can pull a mark far out, and the centre too.", "Densities of states are of both spins, and are converged to about 5%, except beside narrow peaks and in dips. Those at the Fermi level are averaged over about 0.1 eV, so beside a steep edge they take in its tail.", "The rest of the states lies in shells that aren't named, such as most elements' outer s, or in no orbital, as between the atoms. Most metals' empty p shells aren't projected on, so their neighbours' counts and shares take in part of that weight.", "The empty d shell of Ba is projected on for the shares, and not for the counts.", "The d shell of Ba is wide enough to take in part of the neighbours' states, so its weight at the Fermi level can be too high.", "These states are calculated without spin–orbit coupling, which would split Ba 5p, Bi 6p and Sn 5p.", "The remaining notes are on the crystal's structure and ground state.", "r²SCAN puts grey tin, the reference for Sn, about 0.1 eV per atom too far below white tin, the metal (against the real difference in Mehl et al., arXiv:2010.07168). So a metal's formation energy can be about 0.1 eV too high for each Sn atom, as our fit to measured intermetallics also finds, with a wide scatter. That changes its energy above the hull only where elemental Sn is a competing phase."], "structure": {"cell": {"a": 4.67, "b": 7.375, "c": 11.124}, "sites": [["Ba", "2a", 0, 0, 0], ["Sn", "8l", 0, 0.1984, 0.3294], ["Bi", "2d", 0.5, 0, 0.5]], "relaxed_in": "r²SCAN", "starting_structure": "a calculated one from the Alexandria database"}, "values": {"filled_shells": {"Ba 5p": {"electrons_per_atom": 6.0, "centre_eV": -13.86, "lower_mark_eV": -14.0, "upper_mark_eV": -13.5}, "Sn 5s": {"electrons_per_atom": 1.6, "centre_eV": -6.92, "lower_mark_eV": -9.2, "upper_mark_eV": -2.6}, "Sn 5p": {"electrons_per_atom": 2.7, "centre_eV": -2.56, "lower_mark_eV": -7.7, "upper_mark_eV": -0.6}, "Bi 6s": {"electrons_per_atom": 1.9, "centre_eV": -10.79, "lower_mark_eV": -11.9, "upper_mark_eV": -5.3}, "Bi 6p": {"electrons_per_atom": 3.2, "centre_eV": -2.64, "lower_mark_eV": -7.1, "upper_mark_eV": -0.6}}, "states_at_the_fermi_level_per_eV_per_atom": 0.52, "mean_states_per_eV_per_atom_in_ranges_from_the_fermi_level": {"−1.5 to 0 eV": 0.55, "−0.3 to 0 eV": 0.55, "0 to 0.3 eV": 0.46, "0 to 1.5 eV": 0.44}, "shares_at_the_fermi_level_percent": {"Sn 5p": 56, "Bi 6p": 18, "Ba 5d": 13, "Sn 5s": 9, "Bi 6s": 1, "the rest": 3}, "states_at_the_fermi_level_per_eV_per_atom_of_its_element": {"Ba 5d": 0.39, "Sn 5s": 0.073, "Sn 5p": 0.44, "Bi 6s": 0.04, "Bi 6p": 0.57}}, "ground_state": {"method": "r²SCAN", "program": "our DFT code", "energy_above_hull_meV_per_atom": 75, "magnetic_order": "none"}, "notes_on_the_results": {"notes": ["Within 1.5 eV of the Fermi level the density of states, per eV and atom and averaged over about 0.1 eV, is highest (0.78) at the lower end of that range. Within 1.5 eV of the Fermi level it is lowest (0.37) at the upper end of that range."]}, "run_times": {"this_property": ["Our DFT code, r²SCAN single point with density of states, 2 runs (6 atoms, 9×9×9 k-mesh, 17×17×17 k-mesh for the density of states): 41 to 59 s each on 16 vCPUs.", "Of these, the runs added for the analysis of the shells (methods run: r²SCAN) used 11 vCPU-minutes.", "Of these, the runs added for the analysis of the Fermi level (methods run: r²SCAN) used 16 vCPU-minutes.", "A calculation may also rest on runs that weren't added for it."]}}